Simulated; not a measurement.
{"formula": "CoAuTe4", "space_group": "C2/m", "property": "band gap", "method": {"name": "HSE06, without phonons or spin–orbit coupling, but for the values that name the coupling", "program": "dft", "known_error": "In our tests HSE06 closed several narrow gaps, of up to 0.3 eV, and an optical one of 0.75 eV. A zero can also be false where the real crystal has a lower symmetry."}, "notes": ["The calculation keeps the crystal's symmetry, so it could miss a gap that needs orbitals or charges to order, or atoms to pair."], "caution": "The crystal's structure or ground state is in some doubt; see the notes after the results.", "values": {"band_gap_eV": 0.0, "band_gap_with_spin_orbit_eV": 0.0}, "structure": {"cell": {"a": 12.561, "b": 3.923, "c": 7.122, "beta": 123.36}, "sites": [["Co", "2a", 0, 0, 0], ["Au", "2d", 0, 0.5, 0.5], ["Te", "4i", 0.1431, 0, 0.8523], ["Te", "4i", 0.3815, 0, 0.7221]], "relaxed_in": "r²SCAN+rVV10", "starting_structure": "a calculated one from the Alexandria database"}, "ground_state": {"method": "r²SCAN+rVV10", "program": "dft", "energy_above_hull_meV_per_atom": 22, "band_gap_eV": 0.0, "band_gap_with_spin_orbit_eV": 0.0, "magnetic_order": "none"}, "notes_on_the_results": {"notes": ["When HSE06 is made self-consistent with spin–orbit coupling, there is still no gap.", "The remaining notes are on the crystal's structure and ground state.", "Another structure of this formula, one built by analogy with a form of CoAuSe₄, in space group P2/m, lies 16 meV per atom below the crystal."]}, "run_times": {"this_property": ["HSE06 single point with band energies (6 atoms, 108 k-points, bands at 8 k-points): 25 s on 16 vCPUs (AMD EPYC).", "HSE06 single point (6 atoms, 108 k-points): 16 s on 16 vCPUs (AMD EPYC).", "r²SCAN+SOC single point with band energies (6 atoms, 200 k-points, with a search for the band edges over many further k-points): 41 s on 16 vCPUs (AMD EPYC).", "HSE06+SOC single point with band energies (6 atoms, 108 k-points, bands at 4 k-points): 3.5 min on 16 vCPUs (AMD EPYC).", "r²SCAN single point, 2 runs (6 atoms): 20 s (72 k-points) and 26 s (640 k-points) on 4 vCPUs.", "r²SCAN single point with band energies (6 atoms, 300 k-points, bands at 432 k-points): 13 s on 16 vCPUs (AMD EPYC).", "Together these used 84 vCPU-minutes."]}}